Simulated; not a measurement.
{"material": "amorphous Nb₀.₇Al₀.₃O₂.₂ on GaN", "family": "amorphous insulators on GaN and silicon carbide", "design": {"channel": "GaN", "host": "Nb", "guest": "Al", "share": 0.3, "nitrogen": 0}, "what": "one periodic stack of amorphous Nb₀.₇Al₀.₃O₂.₂ and GaN(0001), with two interfaces", "formula": "Al10Ga120Nb24H18N120O84", "method": "Quenched from the melt with the learned potential PET-MAD, and partly relaxed in r²SCAN with the channel's inner planes held. The barriers use this stack's line-up, HSE06 edges for the channel, and dielectric-dependent PBE0 edges for the vibrating glass. The channel is two mirrored halves, whose backs are capped with hydrogen and face each other across a gap.", "check_against_measurements": {"summary": "Barriers for holes were compared with 18 photoemission values from three groups, mostly of simple oxides on GaN. A change of insulator within one group's values was 0.63 eV off, against 1.03 eV for predicting no change, but among the metal oxides alone it was hardly better than predicting no change. Barriers for electrons failed the same check (1.6 eV off, no better than no change), and oxynitrides, the interface's own dipole and the other properties are unchecked.", "properties": {"barrier for holes": {"bar": "missed, with an error in a change of 0.63 eV, where 0.5 was allowed and predicting no change gives 1.03", "least_change_taken_as_resolved": "0.65 eV"}}, "failed": {"barrier for electrons": "an error in a change of 1.63 eV, against a bar of 0.50 and 1.60 for predicting no change"}}, "known_limit": "Against 12 measured cases on GaN and SiC, ten of this method's conduction edges were within about 0.8 eV, as often high as low. MgO's was about 3 eV too low, and that of an oxide of Al and Ti 1.5 eV too high. So a change in the barrier for electrons between insulators was no better than predicting none.", "caveats": ["By our own rule, a cell is partly crystallised if its cations' strongest Bragg peak is over half a perfect crystal's. Glassy ones have 0.15 to 0.4 of it, and some lie between.", "The hybrid's gaps of these glasses can miss those of real films by about 2 eV either way. Silica's is 9.9 eV against a measured 8.9 (Afanas'ev and Stesmans, 2000), and MgO's barriers on GaN are 2.3 eV for holes and 0.1 for electrons, against a measured 1.2 and 2.8 (Supardan and colleagues, 2019)."], "quench_ps": 13.8, "partly_crystallised": false, "strongest_bragg_peak_of_the_cations": 0.279, "barriers_ev": {"electrons": 1.743, "holes": 0.9}, "r2scan_gap_at_one_k_point_ev": 2.265, "largest_force_left_ev_angstrom": 0.099, "structure_from_learned_potential": {"lattice_angstrom": [[9.567, 5.524, 0.0], [-9.567, 5.524, 0.0], [0.0, 0.0, 49.341]], "sites_fractional": [["Ga", 0.9987, 0.5018, 0.5695], ["Ga", 0.1696, 0.8367, 0.5684], ["Ga", 0.9969, 0.9998, 0.5681], ["Ga", 0.1594, 0.3287, 0.5688], ["Ga", 0.3309, 0.6669, 0.5688], ["Ga", 0.3279, 0.1681, 0.57], ["Ga", 0.4971, 0.4995, 0.5693], ["Ga", 0.6635, 0.8351, 0.5684], ["Ga", 0.496, 0.0005, 0.5669], ["Ga", 0.6632, 0.3377, 0.5679], ["Ga", 0.8333, 0.6715, 0.5662], ["Ga", 0.8279, 0.1662, 0.5677], ["N", 0.1647, 0.6663, 0.5558], ["N", 0.3326, 0.0051, 0.5553], ["N", 0.1608, 0.1652, 0.555], ["N", 0.3283, 0.4968, 0.5567], ["N", 0.4971, 0.833, 0.555], ["N", 0.4952, 0.3338, 0.5557], ["N", 0.6637, 0.6682, 0.5553], ["N", 0.8308, 0.0007, 0.5554], ["N", 0.6636, 0.1706, 0.5556], ["N", 0.8337, 0.5034, 0.5556], ["N", 0.0018, 0.836, 0.5555], ["N", 0.9954, 0.3336, 0.5556], ["Ga", 0.1664, 0.6664, 0.5163], ["Ga", 0.3332, 0.0013, 0.516], ["Ga", 0.1663, 0.1667, 0.516], ["Ga", 0.3326, 0.4993, 0.5166], ["Ga", 0.4996, 0.8329, 0.5158], ["Ga", 0.4987, 0.3331, 0.5163], ["Ga", 0.6656, 0.6667, 0.5159], ["Ga", 0.8333, 0.0001, 0.5159], ["Ga", 0.6664, 0.1674, 0.5159], ["Ga", 0.834, 0.5001, 0.516], ["Ga", 0.0011, 0.8342, 0.5158], ["Ga", 0.9998, 0.3336, 0.5162], ["N", 0.0, 0.5, 0.503], ["N", 0.1667, 0.8333, 0.503], ["N", 0.0, 0.0, 0.503], ["N", 0.1667, 0.3333, 0.503], ["N", 0.3333, 0.6667, 0.503], ["N", 0.3333, 0.1667, 0.503], ["N", 0.5, 0.5, 0.503], ["N", 0.6667, 0.8333, 0.503], ["N", 0.5, 0.0, 0.503], ["N", 0.6667, 0.3333, 0.503], ["N", 0.8333, 0.6667, 0.503], ["N", 0.8333, 0.1667, 0.503], ["Ga", 0.0, 0.5, 0.4634], ["Ga", 0.1667, 0.8333, 0.4634], ["Ga", 0.0, 0.0, 0.4634], ["Ga", 0.1667, 0.3333, 0.4634], ["Ga", 0.3333, 0.6667, 0.4634], ["Ga", 0.3333, 0.1667, 0.4634], ["Ga", 0.5, 0.5, 0.4634], ["Ga", 0.6667, 0.8333, 0.4634], ["Ga", 0.5, 0.0, 0.4634], ["Ga", 0.6667, 0.3333, 0.4634], ["Ga", 0.8333, 0.6667, 0.4634], ["Ga", 0.8333, 0.1667, 0.4634], ["N", 0.1667, 0.6667, 0.4504], ["N", 0.3333, 1.0, 0.4504], ["N", 0.1667, 0.1667, 0.4504], ["N", 0.3333, 0.5, 0.4504], ["N", 0.5, 0.8333, 0.4504], ["N", 0.5, 0.3333, 0.4504], ["N", 0.6667, 0.6667, 0.4504], ["N", 0.8333, 1.0, 0.4504], ["N", 0.6667, 0.1667, 0.4504], ["N", 0.8333, 0.5, 0.4504], ["N", 0.0, 0.8333, 0.4504], ["N", 1.0, 0.3333, 0.4504], ["Ga", 0.1667, 0.6667, 0.4107], ["Ga", 0.3333, 1.0, 0.4107], ["Ga", 0.1667, 0.1667, 0.4107], ["Ga", 0.3333, 0.5, 0.4107], ["Ga", 0.5, 0.8333, 0.4107], ["Ga", 0.5, 0.3333, 0.4107], ["Ga", 0.6667, 0.6667, 0.4107], ["Ga", 0.8333, 1.0, 0.4107], ["Ga", 0.6667, 0.1667, 0.4107], ["Ga", 0.8333, 0.5, 0.4107], ["Ga", 0.0, 0.8333, 0.4107], ["Ga", 1.0, 0.3333, 0.4107], ["N", 0.0, 0.5, 0.3978], ["N", 0.1667, 0.8333, 0.3978], ["N", 0.0, 0.0, 0.3978], ["N", 0.1667, 0.3333, 0.3978], ["N", 0.3333, 0.6667, 0.3978], ["N", 0.3333, 0.1667, 0.3978], ["N", 0.5, 0.5, 0.3978], ["N", 0.6667, 0.8333, 0.3978], ["N", 0.5, 0.0, 0.3978], ["N", 0.6667, 0.3333, 0.3978], ["N", 0.8333, 0.6667, 0.3978], ["N", 0.8333, 0.1667, 0.3978], ["Ga", 0.0, 0.5, 0.3581], ["Ga", 0.1667, 0.8333, 0.3581], ["Ga", 0.0, 0.0, 0.3581], ["Ga", 0.1667, 0.3333, 0.3581], ["Ga", 0.3333, 0.6667, 0.3581], ["Ga", 0.3333, 0.1667, 0.3581], ["Ga", 0.5, 0.5, 0.3581], ["Ga", 0.6667, 0.8333, 0.3581], ["Ga", 0.5, 0.0, 0.3581], ["Ga", 0.6667, 0.3333, 0.3581], ["Ga", 0.8333, 0.6667, 0.3581], ["Ga", 0.8333, 0.1667, 0.3581], ["N", 0.1667, 0.6667, 0.3451], ["N", 0.3333, 1.0, 0.3451], ["N", 0.1667, 0.1667, 0.3451], ["N", 0.3333, 0.5, 0.3451], ["N", 0.5, 0.8333, 0.3451], ["N", 0.5, 0.3333, 0.3451], ["N", 0.6667, 0.6667, 0.3451], ["N", 0.8333, 1.0, 0.3451], ["N", 0.6667, 0.1667, 0.3451], ["N", 0.8333, 0.5, 0.3451], ["N", 0.0, 0.8333, 0.3451], ["N", 1.0, 0.3333, 0.3451], ["H", 0.3333, 1.0, 0.3244], ["H", 0.1667, 0.1667, 0.3244], ["H", 0.3333, 0.5, 0.3244], ["H", 0.5, 0.8333, 0.3244], ["H", 0.6667, 0.6667, 0.3244], ["H", 0.6667, 0.1667, 0.3244], ["H", 0.8333, 0.5, 0.3244], ["H", 0.0, 0.8333, 0.3244], ["H", 1.0, 0.3333, 0.3244], ["Ga", 0.0084, 0.505, 0.9977], ["Ga", 0.17, 0.8382, 0.9988], ["Ga", 0.0014, 0.0088, 0.9998], ["Ga", 0.1712, 0.3396, 0.9988], ["Ga", 0.3366, 0.6725, 0.0006], ["Ga", 0.3325, 0.1719, 0.9995], ["Ga", 0.5022, 0.5027, 0.0001], ["Ga", 0.6703, 0.8366, 0.9995], ["Ga", 0.5014, 0.0046, 0.0016], ["Ga", 0.67, 0.3353, 0.0035], ["Ga", 0.8354, 0.6683, 0.0], ["Ga", 0.8364, 0.1705, 0.0014], ["N", 0.1686, 0.672, 0.0129], ["N", 0.334, 0.0059, 0.0129], ["N", 0.1672, 0.1725, 0.0132], ["N", 0.338, 0.5051, 0.0128], ["N", 0.5049, 0.8382, 0.0128], ["N", 0.5016, 0.3362, 0.0134], ["N", 0.6689, 0.6695, 0.0125], ["N", 0.833, 0.0022, 0.0138], ["N", 0.669, 0.1688, 0.0143], ["N", 0.8411, 0.5038, 0.0127], ["N", 0.0013, 0.8383, 0.0111], ["N", 0.0042, 0.3378, 0.0122], ["Ga", 0.1665, 0.6672, 0.0523], ["Ga", 0.3329, 0.0009, 0.0524], ["Ga", 0.1667, 0.1677, 0.0524], ["Ga", 0.3338, 0.5003, 0.0524], ["Ga", 0.501, 0.8337, 0.0526], ["Ga", 0.4993, 0.3333, 0.0529], ["Ga", 0.6668, 0.6671, 0.0524], ["Ga", 0.8332, 1.0, 0.0528], ["Ga", 0.6671, 0.1664, 0.0535], ["Ga", 0.8359, 0.5012, 0.0525], ["Ga", 0.0007, 0.8344, 0.0519], ["Ga", 0.0012, 0.3345, 0.0521], ["N", 0.0, 0.5, 0.0656], ["N", 0.1667, 0.8333, 0.0656], ["N", 0.0, 0.0, 0.0656], ["N", 0.1667, 0.3333, 0.0656], ["N", 0.3333, 0.6667, 0.0656], ["N", 0.3333, 0.1667, 0.0656], ["N", 0.5, 0.5, 0.0656], ["N", 0.6667, 0.8333, 0.0656], ["N", 0.5, 0.0, 0.0656], ["N", 0.6667, 0.3333, 0.0656], ["N", 0.8333, 0.6667, 0.0656], ["N", 0.8333, 0.1667, 0.0656], ["Ga", 0.0, 0.5, 0.1053], ["Ga", 0.1667, 0.8333, 0.1053], ["Ga", 0.0, 0.0, 0.1053], ["Ga", 0.1667, 0.3333, 0.1053], ["Ga", 0.3333, 0.6667, 0.1053], ["Ga", 0.3333, 0.1667, 0.1053], ["Ga", 0.5, 0.5, 0.1053], ["Ga", 0.6667, 0.8333, 0.1053], ["Ga", 0.5, 0.0, 0.1053], ["Ga", 0.6667, 0.3333, 0.1053], ["Ga", 0.8333, 0.6667, 0.1053], ["Ga", 0.8333, 0.1667, 0.1053], ["N", 0.1667, 0.6667, 0.1182], ["N", 0.3333, 1.0, 0.1182], ["N", 0.1667, 0.1667, 0.1182], ["N", 0.3333, 0.5, 0.1182], ["N", 0.5, 0.8333, 0.1182], ["N", 0.5, 0.3333, 0.1182], ["N", 0.6667, 0.6667, 0.1182], ["N", 0.8333, 1.0, 0.1182], ["N", 0.6667, 0.1667, 0.1182], ["N", 0.8333, 0.5, 0.1182], ["N", 0.0, 0.8333, 0.1182], ["N", 1.0, 0.3333, 0.1182], ["Ga", 0.1667, 0.6667, 0.1579], ["Ga", 0.3333, 1.0, 0.1579], ["Ga", 0.1667, 0.1667, 0.1579], ["Ga", 0.3333, 0.5, 0.1579], ["Ga", 0.5, 0.8333, 0.1579], ["Ga", 0.5, 0.3333, 0.1579], ["Ga", 0.6667, 0.6667, 0.1579], ["Ga", 0.8333, 1.0, 0.1579], ["Ga", 0.6667, 0.1667, 0.1579], ["Ga", 0.8333, 0.5, 0.1579], ["Ga", 0.0, 0.8333, 0.1579], ["Ga", 1.0, 0.3333, 0.1579], ["N", 0.0, 0.5, 0.1709], ["N", 0.1667, 0.8333, 0.1709], ["N", 0.0, 0.0, 0.1709], ["N", 0.1667, 0.3333, 0.1709], ["N", 0.3333, 0.6667, 0.1709], ["N", 0.3333, 0.1667, 0.1709], ["N", 0.5, 0.5, 0.1709], ["N", 0.6667, 0.8333, 0.1709], ["N", 0.5, 0.0, 0.1709], ["N", 0.6667, 0.3333, 0.1709], ["N", 0.8333, 0.6667, 0.1709], ["N", 0.8333, 0.1667, 0.1709], ["Ga", 0.0, 0.5, 0.2105], ["Ga", 0.1667, 0.8333, 0.2105], ["Ga", 0.0, 0.0, 0.2105], ["Ga", 0.1667, 0.3333, 0.2105], ["Ga", 0.3333, 0.6667, 0.2105], ["Ga", 0.3333, 0.1667, 0.2105], ["Ga", 0.5, 0.5, 0.2105], ["Ga", 0.6667, 0.8333, 0.2105], ["Ga", 0.5, 0.0, 0.2105], ["Ga", 0.6667, 0.3333, 0.2105], ["Ga", 0.8333, 0.6667, 0.2105], ["Ga", 0.8333, 0.1667, 0.2105], ["N", 0.1667, 0.6667, 0.2235], ["N", 0.3333, 1.0, 0.2235], ["N", 0.1667, 0.1667, 0.2235], ["N", 0.3333, 0.5, 0.2235], ["N", 0.5, 0.8333, 0.2235], ["N", 0.5, 0.3333, 0.2235], ["N", 0.6667, 0.6667, 0.2235], ["N", 0.8333, 1.0, 0.2235], ["N", 0.6667, 0.1667, 0.2235], ["N", 0.8333, 0.5, 0.2235], ["N", 0.0, 0.8333, 0.2235], ["N", 1.0, 0.3333, 0.2235], ["H", 0.3333, 1.0, 0.2442], ["H", 0.1667, 0.1667, 0.2442], ["H", 0.3333, 0.5, 0.2442], ["H", 0.5, 0.8333, 0.2442], ["H", 0.6667, 0.6667, 0.2442], ["H", 0.6667, 0.1667, 0.2442], ["H", 0.8333, 0.5, 0.2442], ["H", 0.0, 0.8333, 0.2442], ["H", 1.0, 0.3333, 0.2442], ["O", 0.6671, 0.3903, 0.604], ["O", 0.6739, 0.0372, 0.9247], ["Nb", 0.0355, 0.4147, 0.7723], ["O", 0.5743, 0.5986, 0.8165], ["Nb", 0.6632, 0.4733, 0.9454], ["O", 0.1473, 0.6781, 0.6505], ["O", 0.412, 0.621, 0.8596], ["Al", 0.8846, 0.2356, 0.7195], ["O", 0.993, 0.9952, 0.6068], ["O", 0.8925, 0.8633, 0.8213], ["Nb", 0.2934, 0.3107, 0.9359], ["O", 0.791, 0.1023, 0.7442], ["O", 0.8934, 0.9931, 0.9083], ["O", 0.797, 0.9961, 0.6486], ["Nb", 0.3437, 0.1476, 0.7221], ["O", 0.4949, 0.2808, 0.6958], ["O", 0.3064, 0.4831, 0.9164], ["O", 0.3967, 0.1296, 0.8298], ["O", 0.1547, 0.1948, 0.9143], ["Al", 0.9936, 0.5237, 0.6433], ["Nb", 0.3293, 0.348, 0.7765], ["O", 0.0444, 0.1164, 0.7518], ["O", 0.8739, 0.921, 0.7144], ["O", 0.1941, 0.8599, 0.9618], ["Nb", 0.5401, 0.7077, 0.7921], ["O", 0.4543, 0.0416, 0.7091], ["Al", 0.4546, 0.4991, 0.8413], ["O", 0.6993, 0.847, 0.9615], ["O", 0.9426, 0.8759, 0.6617], ["Nb", 0.4758, 0.6532, 0.6307], ["O", 0.2597, 0.8974, 0.7945], ["O", 0.887, 0.0573, 0.852], ["O", 0.1462, 0.5664, 0.8439], ["O", 0.4712, 0.3364, 0.919], ["Nb", 0.5819, 0.1774, 0.688], ["O", 0.8098, 0.1624, 0.9639], ["O", 0.2997, 0.7376, 0.9172], ["Nb", 0.0153, 0.1312, 0.8796], ["O", 0.3253, 0.3508, 0.8234], ["O", 0.3363, 0.9752, 0.6547], ["Nb", 0.2984, 0.8319, 0.6344], ["O", 0.1102, 0.5941, 0.7842], ["O", 0.5788, 0.0876, 0.7877], ["O", 0.1584, 0.3523, 0.7825], ["Nb", 0.3446, 0.8959, 0.939], ["O", 0.3269, 0.292, 0.7393], ["Al", 0.4982, 0.8141, 0.8515], ["O", 0.2046, 0.3861, 0.9617], ["O", 0.3474, 0.6701, 0.606], ["Nb", 0.2171, 0.7255, 0.8155], ["O", 0.3707, 0.5368, 0.6545], ["Nb", 0.8395, 0.8689, 0.6328], ["O", 0.448, 0.2751, 0.7848], ["Nb", 0.4146, 0.0892, 0.7939], ["O", 0.3678, 0.0185, 0.9147], ["O", 0.5977, 0.9572, 0.8728], ["O", 0.8144, 0.1655, 0.606], ["Nb", 0.8253, 0.0051, 0.9427], ["O", 0.673, 0.685, 0.6449], ["O", 0.7511, 0.2567, 0.7047], ["Al", 0.7498, 0.1293, 0.7781], ["O", 0.5189, 0.4899, 0.9619], ["O", 0.5199, 0.4268, 0.8647], ["O", 0.1115, 0.1437, 0.6547], ["Nb", 0.205, 0.5175, 0.8749], ["O", 0.1723, 0.0557, 0.7041], ["O", 0.2996, 0.1818, 0.6053], ["O", 0.9718, 0.1818, 0.697], ["O", 0.3412, 0.6936, 0.9638], ["Nb", 0.8799, 0.969, 0.7513], ["O", 0.1376, 0.3338, 0.8689], ["Nb", 0.0163, 0.0504, 0.6867], ["O", 0.9803, 0.0475, 0.9641], ["O", 0.353, 0.8259, 0.8414], ["O", 0.7287, 0.5182, 0.9081], ["O", 0.6695, 0.3242, 0.9651], ["O", 0.4978, 0.84, 0.6453], ["O", 0.8819, 0.2155, 0.889], ["O", 0.6747, 0.8558, 0.6058], ["Al", 0.1499, 0.1576, 0.6204], ["O", 0.5095, 0.9947, 0.6041], ["Al", 0.8048, 0.9584, 0.8232], ["O", 0.2003, 0.8446, 0.6045], ["Al", 0.6617, 0.1649, 0.948], ["O", 0.8575, 0.3081, 0.7855], ["O", 0.6199, 0.8504, 0.8249], ["Nb", 0.0395, 0.8809, 0.8017], ["O", 0.1097, 0.2849, 0.6058], ["O", 0.5067, 0.0273, 0.964], ["O", 0.9702, 0.363, 0.6522], ["O", 0.6341, 0.142, 0.6521], ["Al", 0.9742, 0.3097, 0.62], ["Nb", 0.709, 0.5408, 0.6259], ["O", 0.8373, 0.534, 0.6483], ["O", 0.3414, 0.0646, 0.7536], ["Nb", 0.6472, 0.0168, 0.6293], ["Nb", 0.6942, 0.1312, 0.8892], ["O", 0.4417, 0.5298, 0.7696], ["O", 0.0066, 0.3928, 0.7353], ["O", 0.051, 0.5152, 0.961], ["O", 0.8335, 0.0474, 0.7929], ["O", 0.6551, 0.2473, 0.9172], ["O", 0.1506, 0.1076, 0.8616], ["O", 0.3751, 0.7128, 0.796], ["O", 0.8047, 0.621, 0.963], ["O", 0.6719, 0.8144, 0.7674], ["O", 0.8324, 0.6955, 0.6047], ["Nb", 0.5938, 0.3577, 0.8891], ["Nb", 0.2068, 0.5561, 0.9386], ["O", 0.3087, 0.2023, 0.9637], ["O", 0.6469, 0.2515, 0.8673], ["O", 0.0961, 0.5151, 0.9038], ["O", 0.1675, 0.0775, 0.8042], ["O", 0.9925, 0.4733, 0.6064], ["Al", 0.2627, 0.1743, 0.8334], ["O", 0.5219, 0.5319, 0.6066], ["O", 0.0509, 0.7369, 0.8212], ["O", 0.9536, 0.8506, 0.7682]]}, "structure_after_r2scan": {"lattice_angstrom": [[9.567, 5.524, 0.0], [-9.567, 5.524, 0.0], [0.0, 0.0, 49.341]], "sites_fractional": [["Ga", 0.9999, 0.499, 0.5695], ["Ga", 0.1718, 0.8353, 0.5687], ["Ga", 0.9984, 0.9979, 0.5677], ["Ga", 0.1609, 0.3264, 0.5689], ["Ga", 0.3327, 0.6653, 0.5692], ["Ga", 0.329, 0.1659, 0.5707], ["Ga", 0.4989, 0.4978, 0.5689], ["Ga", 0.6653, 0.8321, 0.5684], ["Ga", 0.4978, 0.9975, 0.5681], ["Ga", 0.6638, 0.3346, 0.5681], ["Ga", 0.8341, 0.6682, 0.5662], ["Ga", 0.8297, 0.1635, 0.5681], ["N", 0.1662, 0.6648, 0.5561], ["N", 0.3353, 0.0035, 0.5557], ["N", 0.1629, 0.1637, 0.555], ["N", 0.3294, 0.4955, 0.5569], ["N", 0.4988, 0.8309, 0.5552], ["N", 0.496, 0.3312, 0.5558], ["N", 0.6656, 0.666, 0.5551], ["N", 0.832, 0.9988, 0.5554], ["N", 0.665, 0.1676, 0.5561], ["N", 0.8344, 0.5005, 0.5557], ["N", 0.0034, 0.8334, 0.5557], ["N", 0.9967, 0.3311, 0.5557], ["Ga", 0.1667, 0.6663, 0.5164], ["Ga", 0.3338, 0.0014, 0.5164], ["Ga", 0.1668, 0.1667, 0.516], ["Ga", 0.3326, 0.4992, 0.5167], ["Ga", 0.4997, 0.8329, 0.516], ["Ga", 0.4986, 0.3326, 0.5164], ["Ga", 0.666, 0.6666, 0.5158], ["Ga", 0.8333, 0.9999, 0.5159], ["Ga", 0.6663, 0.1668, 0.5162], ["Ga", 0.8339, 0.4998, 0.516], ["Ga", 0.0013, 0.8339, 0.5159], ["Ga", 0.9999, 0.3332, 0.5163], ["N", 0.0, 0.5, 0.503], ["N", 0.1667, 0.8333, 0.503], ["N", 0.0, 0.0, 0.503], ["N", 0.1667, 0.3333, 0.503], ["N", 0.3333, 0.6667, 0.503], ["N", 0.3333, 0.1667, 0.503], ["N", 0.5, 0.5, 0.503], ["N", 0.6667, 0.8333, 0.503], ["N", 0.5, 0.0, 0.503], ["N", 0.6667, 0.3333, 0.503], ["N", 0.8333, 0.6667, 0.503], ["N", 0.8333, 0.1667, 0.503], ["Ga", 0.0, 0.5, 0.4634], ["Ga", 0.1667, 0.8333, 0.4634], ["Ga", 0.0, 0.0, 0.4634], ["Ga", 0.1667, 0.3333, 0.4634], ["Ga", 0.3333, 0.6667, 0.4634], ["Ga", 0.3333, 0.1667, 0.4634], ["Ga", 0.5, 0.5, 0.4634], ["Ga", 0.6667, 0.8333, 0.4634], ["Ga", 0.5, 0.0, 0.4634], ["Ga", 0.6667, 0.3333, 0.4634], ["Ga", 0.8333, 0.6667, 0.4634], ["Ga", 0.8333, 0.1667, 0.4634], ["N", 0.1667, 0.6667, 0.4504], ["N", 0.3333, 1.0, 0.4504], ["N", 0.1667, 0.1667, 0.4504], ["N", 0.3333, 0.5, 0.4504], ["N", 0.5, 0.8333, 0.4504], ["N", 0.5, 0.3333, 0.4504], ["N", 0.6667, 0.6667, 0.4504], ["N", 0.8333, 1.0, 0.4504], ["N", 0.6667, 0.1667, 0.4504], ["N", 0.8333, 0.5, 0.4504], ["N", 0.0, 0.8333, 0.4504], ["N", 1.0, 0.3333, 0.4504], ["Ga", 0.1667, 0.6667, 0.4107], ["Ga", 0.3333, 1.0, 0.4107], ["Ga", 0.1667, 0.1667, 0.4107], ["Ga", 0.3333, 0.5, 0.4107], ["Ga", 0.5, 0.8333, 0.4107], ["Ga", 0.5, 0.3333, 0.4107], ["Ga", 0.6667, 0.6667, 0.4107], ["Ga", 0.8333, 1.0, 0.4107], ["Ga", 0.6667, 0.1667, 0.4107], ["Ga", 0.8333, 0.5, 0.4107], ["Ga", 0.0, 0.8333, 0.4107], ["Ga", 1.0, 0.3333, 0.4107], ["N", 0.0, 0.5, 0.3978], ["N", 0.1667, 0.8333, 0.3978], ["N", 0.0, 0.0, 0.3978], ["N", 0.1667, 0.3333, 0.3978], ["N", 0.3333, 0.6667, 0.3978], ["N", 0.3333, 0.1667, 0.3978], ["N", 0.5, 0.5, 0.3978], ["N", 0.6667, 0.8333, 0.3978], ["N", 0.5, 0.0, 0.3978], ["N", 0.6667, 0.3333, 0.3978], ["N", 0.8333, 0.6667, 0.3978], ["N", 0.8333, 0.1667, 0.3978], ["Ga", 0.0, 0.5, 0.3581], ["Ga", 0.1667, 0.8333, 0.3581], ["Ga", 0.0, 0.0, 0.3581], ["Ga", 0.1667, 0.3333, 0.3581], ["Ga", 0.3333, 0.6667, 0.3581], ["Ga", 0.3333, 0.1667, 0.3581], ["Ga", 0.5, 0.5, 0.3581], ["Ga", 0.6667, 0.8333, 0.3581], ["Ga", 0.5, 0.0, 0.3581], ["Ga", 0.6667, 0.3333, 0.3581], ["Ga", 0.8333, 0.6667, 0.3581], ["Ga", 0.8333, 0.1667, 0.3581], ["N", 0.1667, 0.6667, 0.3451], ["N", 0.3333, 1.0, 0.3451], ["N", 0.1667, 0.1667, 0.3451], ["N", 0.3333, 0.5, 0.3451], ["N", 0.5, 0.8333, 0.3451], ["N", 0.5, 0.3333, 0.3451], ["N", 0.6667, 0.6667, 0.3451], ["N", 0.8333, 1.0, 0.3451], ["N", 0.6667, 0.1667, 0.3451], ["N", 0.8333, 0.5, 0.3451], ["N", 0.0, 0.8333, 0.3451], ["N", 1.0, 0.3333, 0.3451], ["H", 0.3333, 1.0, 0.3244], ["H", 0.1667, 0.1667, 0.3244], ["H", 0.3333, 0.5, 0.3244], ["H", 0.5, 0.8333, 0.3244], ["H", 0.6667, 0.6667, 0.3244], ["H", 0.6667, 0.1667, 0.3244], ["H", 0.8333, 0.5, 0.3244], ["H", 0.0, 0.8333, 0.3244], ["H", 1.0, 0.3333, 0.3244], ["Ga", 0.0067, 0.5017, 0.9985], ["Ga", 0.1702, 0.8362, 0.9979], ["Ga", 0.9998, 0.0058, 0.9998], ["Ga", 0.1692, 0.3356, 0.9991], ["Ga", 0.3351, 0.6694, 0.0], ["Ga", 0.3305, 0.1683, 0.9998], ["Ga", 0.5007, 0.4991, 0.9995], ["Ga", 0.6684, 0.8328, 0.0002], ["Ga", 0.4995, 0.0011, 0.0019], ["Ga", 0.668, 0.3315, 0.003], ["Ga", 0.8328, 0.6637, 0.9994], ["Ga", 0.8345, 0.1668, 0.0009], ["N", 0.1682, 0.6703, 0.0128], ["N", 0.3323, 0.0028, 0.013], ["N", 0.1652, 0.1693, 0.0135], ["N", 0.3367, 0.5023, 0.0126], ["N", 0.5027, 0.8345, 0.013], ["N", 0.5003, 0.3334, 0.0133], ["N", 0.6674, 0.6652, 0.0126], ["N", 0.8315, 0.9995, 0.014], ["N", 0.668, 0.166, 0.0143], ["N", 0.8389, 0.5002, 0.0127], ["N", 0.0002, 0.8346, 0.0105], ["N", 0.0022, 0.3339, 0.0124], ["Ga", 0.1667, 0.6674, 0.0521], ["Ga", 0.3325, 0.0004, 0.0524], ["Ga", 0.1663, 0.1674, 0.0525], ["Ga", 0.3338, 0.5002, 0.0522], ["Ga", 0.5004, 0.8331, 0.0526], ["Ga", 0.4992, 0.3332, 0.0527], ["Ga", 0.6666, 0.6663, 0.0523], ["Ga", 0.8331, 0.9999, 0.0528], ["Ga", 0.667, 0.1662, 0.0533], ["Ga", 0.8353, 0.5006, 0.0524], ["Ga", 0.0005, 0.8338, 0.0515], ["Ga", 0.0007, 0.3337, 0.0522], ["N", 0.0, 0.5, 0.0656], ["N", 0.1667, 0.8333, 0.0656], ["N", 0.0, 0.0, 0.0656], ["N", 0.1667, 0.3333, 0.0656], ["N", 0.3333, 0.6667, 0.0656], ["N", 0.3333, 0.1667, 0.0656], ["N", 0.5, 0.5, 0.0656], ["N", 0.6667, 0.8333, 0.0656], ["N", 0.5, 0.0, 0.0656], ["N", 0.6667, 0.3333, 0.0656], ["N", 0.8333, 0.6667, 0.0656], ["N", 0.8333, 0.1667, 0.0656], ["Ga", 0.0, 0.5, 0.1053], ["Ga", 0.1667, 0.8333, 0.1053], ["Ga", 0.0, 0.0, 0.1053], ["Ga", 0.1667, 0.3333, 0.1053], ["Ga", 0.3333, 0.6667, 0.1053], ["Ga", 0.3333, 0.1667, 0.1053], ["Ga", 0.5, 0.5, 0.1053], ["Ga", 0.6667, 0.8333, 0.1053], ["Ga", 0.5, 0.0, 0.1053], ["Ga", 0.6667, 0.3333, 0.1053], ["Ga", 0.8333, 0.6667, 0.1053], ["Ga", 0.8333, 0.1667, 0.1053], ["N", 0.1667, 0.6667, 0.1182], ["N", 0.3333, 1.0, 0.1182], ["N", 0.1667, 0.1667, 0.1182], ["N", 0.3333, 0.5, 0.1182], ["N", 0.5, 0.8333, 0.1182], ["N", 0.5, 0.3333, 0.1182], ["N", 0.6667, 0.6667, 0.1182], ["N", 0.8333, 1.0, 0.1182], ["N", 0.6667, 0.1667, 0.1182], ["N", 0.8333, 0.5, 0.1182], ["N", 0.0, 0.8333, 0.1182], ["N", 1.0, 0.3333, 0.1182], ["Ga", 0.1667, 0.6667, 0.1579], ["Ga", 0.3333, 1.0, 0.1579], ["Ga", 0.1667, 0.1667, 0.1579], ["Ga", 0.3333, 0.5, 0.1579], ["Ga", 0.5, 0.8333, 0.1579], ["Ga", 0.5, 0.3333, 0.1579], ["Ga", 0.6667, 0.6667, 0.1579], ["Ga", 0.8333, 1.0, 0.1579], ["Ga", 0.6667, 0.1667, 0.1579], ["Ga", 0.8333, 0.5, 0.1579], ["Ga", 0.0, 0.8333, 0.1579], ["Ga", 1.0, 0.3333, 0.1579], ["N", 0.0, 0.5, 0.1709], ["N", 0.1667, 0.8333, 0.1709], ["N", 0.0, 0.0, 0.1709], ["N", 0.1667, 0.3333, 0.1709], ["N", 0.3333, 0.6667, 0.1709], ["N", 0.3333, 0.1667, 0.1709], ["N", 0.5, 0.5, 0.1709], ["N", 0.6667, 0.8333, 0.1709], ["N", 0.5, 0.0, 0.1709], ["N", 0.6667, 0.3333, 0.1709], ["N", 0.8333, 0.6667, 0.1709], ["N", 0.8333, 0.1667, 0.1709], ["Ga", 0.0, 0.5, 0.2105], ["Ga", 0.1667, 0.8333, 0.2105], ["Ga", 0.0, 0.0, 0.2105], ["Ga", 0.1667, 0.3333, 0.2105], ["Ga", 0.3333, 0.6667, 0.2105], ["Ga", 0.3333, 0.1667, 0.2105], ["Ga", 0.5, 0.5, 0.2105], ["Ga", 0.6667, 0.8333, 0.2105], ["Ga", 0.5, 0.0, 0.2105], ["Ga", 0.6667, 0.3333, 0.2105], ["Ga", 0.8333, 0.6667, 0.2105], ["Ga", 0.8333, 0.1667, 0.2105], ["N", 0.1667, 0.6667, 0.2235], ["N", 0.3333, 1.0, 0.2235], ["N", 0.1667, 0.1667, 0.2235], ["N", 0.3333, 0.5, 0.2235], ["N", 0.5, 0.8333, 0.2235], ["N", 0.5, 0.3333, 0.2235], ["N", 0.6667, 0.6667, 0.2235], ["N", 0.8333, 1.0, 0.2235], ["N", 0.6667, 0.1667, 0.2235], ["N", 0.8333, 0.5, 0.2235], ["N", 0.0, 0.8333, 0.2235], ["N", 1.0, 0.3333, 0.2235], ["H", 0.3333, 1.0, 0.2442], ["H", 0.1667, 0.1667, 0.2442], ["H", 0.3333, 0.5, 0.2442], ["H", 0.5, 0.8333, 0.2442], ["H", 0.6667, 0.6667, 0.2442], ["H", 0.6667, 0.1667, 0.2442], ["H", 0.8333, 0.5, 0.2442], ["H", 0.0, 0.8333, 0.2442], ["H", 1.0, 0.3333, 0.2442], ["O", 0.6687, 0.3793, 0.6045], ["O", 0.6594, 0.013, 0.9258], ["Nb", 0.9987, 0.365, 0.7727], ["O", 0.5474, 0.5534, 0.8172], ["Nb", 0.6564, 0.4611, 0.9448], ["O", 0.1629, 0.6756, 0.6494], ["O", 0.3867, 0.5787, 0.8597], ["Al", 0.8297, 0.1875, 0.72], ["O", 0.9951, 0.9877, 0.606], ["O", 0.863, 0.8087, 0.8219], ["Nb", 0.2828, 0.2916, 0.9357], ["O", 0.761, 0.0563, 0.7456], ["O", 0.8812, 0.967, 0.9094], ["O", 0.8006, 0.9742, 0.6506], ["Nb", 0.2941, 0.0944, 0.7228], ["O", 0.4443, 0.2187, 0.6949], ["O", 0.2953, 0.4619, 0.9161], ["O", 0.366, 0.0798, 0.8291], ["O", 0.1424, 0.1731, 0.915], ["Al", 0.0034, 0.5221, 0.643], ["Nb", 0.3005, 0.3042, 0.7764], ["O", 0.0179, 0.065, 0.7525], ["O", 0.8443, 0.8899, 0.7127], ["O", 0.2001, 0.8548, 0.961], ["Nb", 0.5138, 0.6621, 0.7927], ["O", 0.3856, 0.9765, 0.7101], ["Al", 0.4256, 0.4534, 0.8414], ["O", 0.6938, 0.8342, 0.9626], ["O", 0.9407, 0.8459, 0.6596], ["Nb", 0.4796, 0.642, 0.6312], ["O", 0.2279, 0.8474, 0.7945], ["O", 0.8714, 0.0123, 0.8516], ["O", 0.1216, 0.5292, 0.8463], ["O", 0.4589, 0.3081, 0.92], ["Nb", 0.5116, 0.101, 0.6863], ["O", 0.8049, 0.1521, 0.9635], ["O", 0.2839, 0.7127, 0.9167], ["Nb", 0.9951, 0.0945, 0.8793], ["O", 0.2974, 0.3049, 0.8232], ["O", 0.3698, 0.9706, 0.6556], ["Nb", 0.3138, 0.8232, 0.6326], ["O", 0.0786, 0.5418, 0.7863], ["O", 0.5473, 0.0375, 0.7873], ["O", 0.1261, 0.3037, 0.7803], ["Nb", 0.3471, 0.875, 0.9388], ["O", 0.2998, 0.2517, 0.7393], ["Al", 0.4745, 0.7722, 0.8516], ["O", 0.1976, 0.3729, 0.962], ["O", 0.3511, 0.6721, 0.6066], ["Nb", 0.1909, 0.6813, 0.8163], ["O", 0.368, 0.5213, 0.6536], ["Nb", 0.8465, 0.8535, 0.6313], ["O", 0.4166, 0.2267, 0.7845], ["Nb", 0.3832, 0.0413, 0.7931], ["O", 0.3934, 0.9999, 0.9132], ["O", 0.5739, 0.9134, 0.8736], ["O", 0.8213, 0.1588, 0.6067], ["Nb", 0.8163, 0.99, 0.9432], ["O", 0.6708, 0.668, 0.6451], ["O", 0.6788, 0.1743, 0.7053], ["Al", 0.7206, 0.0787, 0.7797], ["O", 0.5122, 0.4786, 0.9615], ["O", 0.4918, 0.3845, 0.8655], ["O", 0.0903, 0.1244, 0.6544], ["Nb", 0.1842, 0.4804, 0.8762], ["O", 0.1274, 0.0219, 0.7035], ["O", 0.2967, 0.1705, 0.6062], ["O", 0.935, 0.1537, 0.6976], ["O", 0.3399, 0.6859, 0.963], ["Nb", 0.8509, 0.9236, 0.7511], ["O", 0.1147, 0.2968, 0.8693], ["Nb", 0.9758, 0.0241, 0.6853], ["O", 0.9742, 0.0382, 0.9643], ["O", 0.3297, 0.7853, 0.8417], ["O", 0.7115, 0.4968, 0.9076], ["O", 0.6617, 0.3117, 0.9649], ["O", 0.5052, 0.8264, 0.6458], ["O", 0.8509, 0.172, 0.8864], ["O", 0.6813, 0.8452, 0.6058], ["Al", 0.147, 0.1491, 0.6212], ["O", 0.5136, 0.9835, 0.6051], ["Al", 0.7822, 0.9097, 0.8234], ["O", 0.212, 0.8435, 0.6048], ["Al", 0.655, 0.1509, 0.9476], ["O", 0.8302, 0.2551, 0.7893], ["O", 0.5972, 0.8069, 0.8255], ["Nb", 0.0099, 0.8308, 0.8015], ["O", 0.1134, 0.2804, 0.606], ["O", 0.5033, 0.014, 0.9645], ["O", 0.9802, 0.3626, 0.6524], ["O", 0.642, 0.1201, 0.6534], ["Al", 0.9798, 0.3064, 0.6204], ["Nb", 0.7099, 0.5291, 0.6266], ["O", 0.8474, 0.5331, 0.6475], ["O", 0.2892, 0.0146, 0.7552], ["Nb", 0.6592, 0.0081, 0.6299], ["Nb", 0.6642, 0.0909, 0.889], ["O", 0.4151, 0.4857, 0.7703], ["O", 0.9474, 0.3451, 0.7365], ["O", 0.0484, 0.5078, 0.9621], ["O", 0.8079, 0.9968, 0.793], ["O", 0.6565, 0.2332, 0.9168], ["O", 0.1349, 0.0721, 0.8633], ["O", 0.3477, 0.6645, 0.7975], ["O", 0.7978, 0.6079, 0.9628], ["O", 0.6435, 0.7671, 0.7674], ["O", 0.8342, 0.6847, 0.6047], ["Nb", 0.5769, 0.3261, 0.8897], ["Nb", 0.1965, 0.5368, 0.9388], ["O", 0.2986, 0.1873, 0.9642], ["O", 0.6122, 0.2078, 0.8676], ["O", 0.0778, 0.4804, 0.906], ["O", 0.1314, 0.0265, 0.8057], ["O", 0.9976, 0.4694, 0.6063], ["Al", 0.2356, 0.1283, 0.8334], ["O", 0.5224, 0.5234, 0.606], ["O", 0.0234, 0.6902, 0.8222], ["O", 0.9215, 0.8021, 0.7682]]}, "definitions": "The barrier for holes is the channel's valence edge less the insulator's, and that for electrons is the insulator's conduction edge less the channel's. By our own rule, the glass's valence edge passes over one filled level for every 20 anions, which in oxides usually puts it 0.2 to 0.7 eV under the highest, and with nitrogen can put it further. Its conduction edge passes over up to as many empty levels that are spread over fewer than ten atoms.", "run_times": ["r²SCAN and HSE06 on the channel's crystal (4 atoms): 11 s on 16 vCPUs (Intel Xeon).", "melt, quench and vibrations of the glass with PET-MAD, 6 runs (96 atoms): 1,932 to 2,363 s each on 4 vCPUs (AMD EPYC).", "r²SCAN relaxation of the glass in the DFT code, 6 runs (96 atoms): 235 to 810 s each on 16 vCPUs (AMD EPYC, Intel Xeon).", "levels of the glass in the DFT code, once with HSE06 and twice with dielectric-dependent PBE0, 6 runs (96 atoms): 204 to 432 s each on 16 vCPUs (AMD EPYC, Intel Xeon).", "melt and quench of the insulator on the channel with PET-MAD, 10 runs (286 atoms): 745 to 2,671 s each on 16 vCPUs (AMD EPYC, Intel Xeon).", "r²SCAN relaxation of the stack in the DFT code, 10 runs (376 atoms): 476 to 778 s each on 16 vCPUs (AMD EPYC, Intel Xeon)."]}